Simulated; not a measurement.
{"formula": "SrCaAuAl", "space_group": "Amm2", "property": "orbital make-up of the electronic states", "method": {"name": "r²SCAN, with Löwdin's projections of the states", "program": "our DFT code", "known_error": "In our tests on 61 crystals, our DFT code and VASP agreed within 0.05 eV on a centre and 1 point on a share nine times in ten, but another choice of orbitals often changes a share by 10 to 60% of itself, and typically moves a centre by 0.1 eV, or by 0.3 for an early metal's d and 0.7 for a metal's p."}, "notes": ["Our DFT code projects the states on free atoms' orbitals, made orthogonal by Löwdin's method, and our own script averages over energy, so counts and shares are approximate.", "A shell's centre is the mean energy of the middle 80% of its filled states, over all its element's atoms, and its marks are the means around their 10% and 90% points. Its count includes its share of the bonds, so a formally empty shell has one too.", "Energies are from the Fermi level, and states are counted down to −12 eV, or −17 for Al 3p. A shell may have gaps between its marks, so its centre is a mean and needn't be a level. Weight in a distant band can pull a mark far out, and the centre too.", "Densities of states are of both spins, and are converged to about 5%, except beside narrow peaks and in dips. Those at the Fermi level are averaged over about 0.1 eV, so beside a steep edge they take in its tail.", "The rest of the states lies in shells that aren't named, such as most elements' outer s, or in no orbital, as between the atoms. Most metals' empty p shells aren't projected on, so their neighbours' counts and shares take in part of that weight.", "The empty d shells of Sr and Ca are projected on for the shares, and not for the counts.", "The d shells of Sr and Ca are wide enough to take in part of the neighbours' states, so their weight at the Fermi level can be too high.", "These states are calculated without spin–orbit coupling, which would split Au 5d."], "values": {"filled_shells": {"Au 5d": {"electrons_per_atom": 9.8, "centre_eV": -5.0, "lower_mark_eV": -5.5, "upper_mark_eV": -4.5}, "Al 3p": {"electrons_per_atom": 3.0, "centre_eV": -1.82, "lower_mark_eV": -5.2, "upper_mark_eV": -0.3}}, "states_at_the_fermi_level_per_eV_per_atom": 0.8, "mean_states_per_eV_per_atom_in_ranges_from_the_fermi_level": {"−1.5 to 0 eV": 0.51, "−0.3 to 0 eV": 0.63, "0 to 0.3 eV": 0.95, "0 to 1.5 eV": 0.79}, "shares_at_the_fermi_level_percent": {"Al 3p": 29, "Sr 4d": 26, "Ca 3d": 18, "Au 5d": 3, "the rest": 24}, "states_at_the_fermi_level_per_eV_per_atom_of_its_element": {"Sr 4d": 0.82, "Ca 3d": 0.58, "Au 5d": 0.082, "Al 3p": 0.94}}, "structure": {"cell": {"a": 4.471, "b": 4.537, "c": 11.553}, "sites": [["Sr", "2a", 0, 0, 0], ["Ca", "2b", 0.5, 0, 0.2888], ["Au", "2b", 0.5, 0, 0.596], ["Al", "2a", 0, 0, 0.7079]], "relaxed_in": "r²SCAN", "starting_structure": "a calculated one from the Alexandria database"}, "ground_state": {"method": "r²SCAN", "program": "our DFT code", "energy_above_hull_meV_per_atom": 77, "magnetic_order": "none"}, "notes_on_the_results": {"notes": ["Within 1.5 eV of the Fermi level the density of states, per eV and atom and averaged over about 0.1 eV, is highest (1.03) at +0.30 eV. Within 1.5 eV of the Fermi level it is lowest (0.36) at −1.40 eV."]}, "run_times": {"this_property": ["Our DFT code, r²SCAN single point with density of states, 2 runs (4 atoms, 648 k-points, 3,840-point k-mesh for the density of states): 19 to 24 s each on 16 vCPUs (AMD EPYC).", "Of these, the runs added for the analysis of the shells (methods run: r²SCAN) used 5.1 vCPU-minutes.", "Of these, the runs added for the analysis of the Fermi level (methods run: r²SCAN) used 6.4 vCPU-minutes.", "A calculation may also rest on runs that weren't added for it."]}}